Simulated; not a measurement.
{"formula": "C12H18Cl3NO2Si2Ti", "space_group": "P-1", "property": "effective masses", "method": {"name": "r²SCAN+rVV10 without spin–orbit coupling or phonons, as the bare bands' conductivity masses, averaged over each edge's carriers at 300 K", "program": "The DFT code and BoltzTraP2 26.3.1"}, "notes": ["A carrier's mass is the harmonic mean over directions.", "The distance to the next band is the least at one k-point, among the states within 0.1 eV of the edge.", "A density-of-states mass gives the effective density of states at 300 K, and can lie under the conductivity mass where a band isn't parabolic.", "Values are capped at 50 mₑ. A heavier mass is only rough, and the interpolation's noise can make it far too light.", "Coordinates of k are in the reciprocal axes of the conventional cell.", "The remaining notes are on the crystal's structure and ground state.", "In a crystal of molecules, the gap in r²SCAN+rVV10 was typically 35 to 45% narrower than by G₀W₀ in our tests."], "structure": {"cell": {"a": 6.595, "b": 9.376, "c": 14.85, "alpha": 98.07, "beta": 90.27, "gamma": 97.13}, "sites": [["N", "2i", 0.1766, 0.2176, 0.2725], ["H", "2i", 0.0247, 0.3625, 0.4902], ["H", "2i", 0.0429, 0.3948, 0.9364], ["H", "2i", 0.1749, 0.7833, 0.5216], ["H", "2i", 0.1076, 0.0202, 0.94], ["H", "2i", 0.1549, 0.0728, 0.8319], ["H", "2i", 0.1674, 0.8111, 0.3584], ["H", "2i", 0.1722, 0.3824, 0.6864], ["H", "2i", 0.1466, 0.6655, 0.6046], ["H", "2i", 0.21, 0.9007, 0.8545], ["H", "2i", 0.2724, 0.8716, 0.1961], ["H", "2i", 0.2983, 0.0783, 0.4996], ["H", "2i", 0.3807, 0.9254, 0.0958], ["H", "2i", 0.437, 0.0669, 0.3974], ["H", "2i", 0.4289, 0.2369, 0.4647], ["H", "2i", 0.4777, 0.2137, 0.7021], ["H", "2i", 0.4533, 0.3847, 0.9151], ["H", "2i", 0.4842, 0.0091, 0.203], ["H", "2i", 0.4377, 0.7625, 0.9511], ["Ti", "2i", 0.3353, 0.3885, 0.2573], ["Si", "2i", 0.1048, 0.157, 0.3776], ["Si", "2i", 0.1606, 0.1013, 0.1676], ["C", "2i", 0.0154, 0.8363, 0.3458], ["C", "2i", 0.0413, 0.0273, 0.6496], ["C", "2i", 0.0628, 0.7199, 0.5589], ["C", "2i", 0.1032, 0.9808, 0.8671], ["C", "2i", 0.1616, 0.2656, 0.6774], ["C", "2i", 0.1519, 0.3482, 0.9741], ["C", "2i", 0.2392, 0.2286, 0.0834], ["C", "2i", 0.317, 0.1855, 0.6857], ["C", "2i", 0.3423, 0.9648, 0.1657], ["C", "2i", 0.3394, 0.1325, 0.4405], ["C", "2i", 0.3558, 0.3407, 0.9652], ["C", "2i", 0.4116, 0.2637, 0.0349], ["O", "2i", 0.0775, 0.2807, 0.0435], ["O", "2i", 0.2488, 0.0415, 0.6691], ["Cl", "2i", 0.2083, 0.5547, 0.1857], ["Cl", "2i", 0.3417, 0.6506, 0.7691], ["Cl", "2i", 0.3631, 0.5117, 0.3962]], "relaxed_in": "r²SCAN+rVV10", "starting_structure": "a measured one from the Crystallography Open Database"}, "values": {"electron_mass_mₑ": "over 50", "electron_masses_by_direction_mₑ": {"along a": "over 50", "at 8° from b": "over 50", "normal to the ab plane": "over 50"}, "electron_density_of_states_mass_mₑ": 16, "effective_density_of_conduction_states_at_300_K_per_cm3": 1.7e+21, "conduction_bottom_at": "zone-boundary point k = (0, 0.5, −0.5)", "distance_to_the_next_conduction_band_eV": 0.02, "hole_mass_mₑ": 27, "hole_masses_by_direction_mₑ": {"at 4° from c": 13, "at 10° from [110]": 31, "at 21° from a": "over 50"}, "hole_density_of_states_mass_mₑ": 11, "effective_density_of_valence_states_at_300_K_per_cm3": 8.8e+20, "valence_top_at": "Γ", "distance_to_the_next_valence_band_eV": 0.03}, "ground_state": {"method": "r²SCAN+rVV10", "program": "dft", "energy_above_hull_meV_per_atom": 261, "magnetic_order": "none"}, "notes_on_the_results": {"notes": ["The conduction band comes within 0.02 eV of its bottom at Γ too.", "Electrons, whose edge lies at the zone-boundary point k = (0, 0.5, −0.5): 52 mₑ along a, 570 at 8° from b and 3700 normal to the ab plane, with a harmonic mean of 140. Their band comes within 0.02 eV of that edge at Γ, where the gap counts as direct. Their density-of-states mass, with all bands and valleys, is 16.4 mₑ. At the edge's own wavevector, the next band lies 0.03 eV higher. Among the states within 0.1 eV of the edge, that vertical distance falls to about 0.02 eV.", "Holes, whose edge lies at Γ: 13.3 mₑ at 4° from c, 31.2 at 10° from [110] and 220 at 21° from a, with a harmonic mean of 26.9. Their density-of-states mass, with all bands and valleys, is 10.7 mₑ. At the edge's own wavevector, the next band lies 0.11 eV lower. Among the states within 0.1 eV of the edge, that vertical distance falls to about 0.03 eV."], "on_the_method": {"known_error": "We have no test on crystals of molecules or on bands as narrow as its electrons' and holes', whose masses depend strongly on the functional, and whose real carriers often hop as small polarons."}}, "run_times": {"this_property": ["r²SCAN+rVV10 single point with band energies, 4 runs (78 atoms, 12 k-points): from 19 s (bands at 53 k-points) to 3.5 min (bands at 320 k-points) on 16 vCPUs, summing to 5.3 min.", "BoltzTraP2, band interpolation and Boltzmann transport (78 atoms, 8 bands, 55 irreducible k-points): 2 s on 4 vCPUs (AMD EPYC).", "Together these used 85 vCPU-minutes."]}}